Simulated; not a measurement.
{"formula": "LiZn(SO4)F", "space_group": "Pnma", "property": "surface energy and band edges", "of": {"face": "(1 0 1)", "termination": "half a plane of Li, with F at 0.20 Å beneath it as cut"}, "method": {"name": "r²SCAN on a slab, with HSE06 for the band edges that are marked so", "program": "dft", "known_error": "In our tests on ten faces, ionisation energies were on average 0.4 eV off in HSE06 and 0.8 in r²SCAN, and up to 1.1 and 1.7 too low (MgO), and seven faces' affinities 0.3 and 0.4 eV off on average, and up to 0.9 and 1.2; the surface energy is untested."}, "notes": ["The band edges are the crystal's own, and leave out the face's states in the gap.", "The cut leaves half of one plane on each side, and a face that ends in a whole plane can have very different values.", "The cut breaks 12.1 Li–O (2.06 to 2.18 Å), 6.1 Li–F (2.03 Å) and 3.0 Zn–F (1.99 Å) bonds per nm², besides 3.0 Zn–O (2.46 Å) contacts, for the two new faces together.", "The slab is bare and stoichiometric. A learned potential (PET-OMat) chose its cut and starting positions, from which r²SCAN relaxed it, with its middle held. A reconstruction may have been missed.", "The remaining notes are on the crystal's structure and ground state.", "The gap in r²SCAN is typically 20 to 30% too narrow, by our tests."], "caution": "Some of these results are doubtful; see the notes after them.", "values": {"surface_energy_J_per_m2": 0.68, "ionisation_energy_eV": 6.72, "electron_affinity_eV": 1.44, "ionisation_energy_hse06_eV": 7.71, "electron_affinity_hse06_eV": 1.01, "gap_at_face_eV": 4.34, "filled_surface_states_above_valence_top_eV": 0.34, "empty_surface_states_below_conduction_bottom_eV": 0.61, "tensile_surface_stress_averaged_over_directions_N_per_m": 0.0, "outer_atoms_move_out_from_slab_middle_A": {"Li": {"least": -0.41, "greatest": -0.19}}}, "structure": {"cell": {"a": 7.374, "b": 6.298, "c": 7.459}, "sites": [["Li", "4a", 0, 0, 0], ["Zn", "4c", 0.1378, 0.25, 0.2926], ["S", "4c", 0.3663, 0.25, 0.8556], ["O", "4c", 0.0326, 0.25, 0.5367], ["O", "4c", 0.2029, 0.25, 0.9696], ["O", "8d", 0.1348, 0.5618, 0.2355], ["F", "4c", 0.3984, 0.25, 0.3612]], "relaxed_in": "r²SCAN", "starting_structure": "a calculated one from the Materials Project", "slab": {"atoms": 96, "thickness_A": 15.7, "surface_cell": {"a": 6.3, "b": 10.49, "gamma": 90.0}}}, "ground_state": {"method": "r²SCAN", "program": "dft", "energy_above_hull_meV_per_atom": 0, "magnetic_order": "none"}, "notes_on_the_results": {"notes": ["The surface stress isn't converged with thickness: a thinner slab gives 0.4 N/m.", "Another cut of this face gives 0.57 J/m², as the mean of its two sides."]}, "run_times": {"this_property": ["The learned potential PET-OMat, first guess at the structure, which DFT may not use (32 atoms): 11 s on 4 vCPUs (Intel Xeon).", "The learned potential PET-OMat, screening and relaxations of candidate slabs, 3 runs (at most 128 atoms): from 4.4 min (1 face) to 22 min (12 faces) on 16 vCPUs (AMD EPYC), summing to 32 min.", "r²SCAN relaxation in a fixed cell, 8 runs (cell with vacuum): from 17 s (64 atoms, 9 k-points, 7 steps) to 44 s (96 atoms, 6 k-points, 7 steps) on 16 vCPUs, summing to 4.8 min.", "r²SCAN single point, 11 runs (cell with vacuum): from 14 s (64 atoms, 12 k-points) to 76 s (96 atoms, 8 k-points) on 16 vCPUs, summing to 5.0 min.", "r²SCAN single point, 5 runs: from 15 s (32 atoms, 48 k-points) to 31 s (64 atoms, 4 k-points, cell with vacuum) on 4 vCPUs, summing to 1.8 min.", "r²SCAN single point with band energies, 4 runs (96 atoms, cell with vacuum): from 70 s (12 k-points, bands at 16 k-points) to 2.2 min (8 k-points, bands at 14 k-points) on 16 vCPUs, summing to 6.0 min.", "r²SCAN single point with band energies, 2 runs (32 atoms, bands at 1 k-point): 12 s (36 k-points) and 16 s (3×3×3 k-mesh) on 4 vCPUs.", "HSE06 single point with band energies (32 atoms, 3×3×3 k-mesh, bands at 1 k-point): 21 s on 16 vCPUs (AMD EPYC).", "HSE06 single point, 4 runs (64 atoms, 4 k-points, cell with vacuum): 43 to 59 s each on 16 vCPUs, summing to 3.4 min.", "Together these used 14 vCPU-hours.", "These runs were for 4 cuts of its faces together."]}}